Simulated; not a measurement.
{"material": "amorphous SiO₂/largely crystalline HfO₂ with an oxide layer of 75% Tm and 25% C", "family": "dipole layers between amorphous silica and largely crystalline hafnia", "design": {"dopant": "Tm", "codopant": "C", "share": 25}, "added_cations_1e14_per_cm2": {"C": 1.81, "Tm": 5.44}, "method": "Learned potentials made this structure. NEP89 quenched the two films, and PET-MAD relaxed them, and then, with every mass set to 25 u, melted the middle of the stack at 5000 K, held it at 3200 K for 4.5 ps, cooled it to 1400 K in 9 ps and then to 100 K, and relaxed it. r²SCAN in our DFT code at 500 eV (PAW, Γ point, dipole correction) then relaxed it for up to 12 steps, towards 0.12 eV/Å. Atoms tagged 0 stayed where the potentials put them, and those tagged 2 moved as one body. The undoped stacks' and crystalline oxides' values were calculated beforehand in our DFT code, with the same PAW files. A threshold shift is the vacuum step of a blank, which is the same stack with a layer of HfO₂, less this stack's. The learned potential is poor for open 4f shells, so it melted Lu in place of Tm, and only the DFT relaxation tells the two apart. There Tm is trivalent, with its 4f electrons held in the core, so their levels are left out of the gap. In trials with C alone, no chain of bonds joined the silica to the hafnia in 12 of 16 cells. The shift of such a cell is that of two separate faces with the oxide between them, and not of a bonded gate stack. About half of the carbon was free CO₂.", "check_against_measurements": "This method missed its check: for six elements, differences between mean shifts were 0.32 V off, where 0.25 was allowed and predicting no change gives 0.44. That supports a large change's direction, and not its size. The other quantities are unchecked. No measured shift was compared for C. No measured shift was compared for Tm.", "limits": "There is no silicon channel, gate metal or fixed charge, and the layer was put at the interface by hand. The potentials have no explicit long-range electrostatics. PET-MAD's energies favour large dipoles more than r²SCAN's do, so it probably exaggerates differences between layers. The slab's free faces can set its gap. The melt's height is fixed by an assumed volume for each oxide, which the added thickness mostly repeats.", "note": "This is one small glass. Its step scatters from glass to glass by 0.6 to 1.2 V, depending on the layer, so only the mean of many is a prediction. A state's shares are as our DFT code divides it among the atoms, and another division would give other shares.", "caution": "Some of these results are doubtful; see the notes after them.", "zero_of_the_shifts": "The blank only adds HfO₂ to HfO₂, which should shift nothing, yet its vacuum step lies 0.26 ± 0.05 V from that of the stack with no layer, for an unknown cause. So the zero of these shifts is unsure by about that much, and those from the blank were mostly more negative than the measured ones.", "threshold_shift_of_all_cells_V": {"mean": -0.318, "standard_error": 0.092, "cells": 124, "mean_from_the_stack_with_no_layer": -0.047}, "r2SCAN": {"vacuum_step_hafnia_less_silica_eV": -0.48, "slab_gap_eV": 3.722, "highest_filled_state_shares": {"O": 0.95, "Si": 0.0, "Hf": 0.01, "Tm": 0.02, "C": 0.01}, "lowest_empty_state_shares": {"O": 0.46, "Si": 0.0, "Hf": 0.53, "Tm": 0.01, "C": 0.0}, "threshold_shift_V": -0.575, "largest_force_left_eV_per_angstrom": 0.044, "dopants": {"C": {"effective_coordination_number": 2.99, "oxygen_bond_angstrom": 1.282, "share_of_its_oxygens_on_Si": 0.0, "share_of_its_oxygens_on_Hf": 0.17}, "Tm": {"effective_coordination_number": 4.9, "oxygen_bond_angstrom": 2.179, "share_of_its_oxygens_on_Si": 0.26, "share_of_its_oxygens_on_Hf": 0.56}}, "Si_O_Si_bridges": 44, "oxygens_on_one_Si": 7, "O_O_bonds": 0}, "structure_from_the_learned_potentials": {"cell_angstrom": [10.5, 10.5, 30.0], "elements": "O Si O O O Si Si Si Si O O Si O O Si O O Si O O O Si O O O O O Si Si Si O O O O O Si O Si O Si O O O Si Si O O O Si Si O O Si O Si O O O O O O Si O O Si O O O O O O Si Hf O O Hf O Hf O Hf O O Hf O Hf O O O O O Hf Hf Hf O O Hf O O O Hf O Hf O Hf O O O O Hf Hf Hf Hf O Hf O O O Hf O O O O O Hf O Hf O O O O Hf O O O O Hf O O O O O Hf O O O O O O Tm Tm O C O O O C Tm O O O Tm Tm Tm O O", "tags": "000101101000011110101101111000110100010111000001100111101000011001010111222211211122221111112221221122221111221112222112212122111112211121222211111111111111111111111", "positions_angstrom": [[9.705, 2.914, 5.479], [5.353, 4.503, 6.889], [2.316, 9.972, 6.003], [5.971, 3.585, 10.78], [0.91, 6.389, 7.819], [8.068, 6.543, 12.071], [5.118, 0.163, 12.095], [0.956, 6.766, 6.22], [2.52, 8.4, 10.99], [6.154, 0.969, 8.085], [7.594, 1.298, 5.917], [10.492, 2.656, 8.629], [0.578, 3.699, 7.533], [8.478, 9.5, 8.983], [4.562, 2.722, 10.958], [1.62, 7.374, 10.137], [2.297, 9.88, 10.283], [9.18, 1.547, 6.255], [5.17, 10.364, 10.489], [6.654, 5.392, 6.51], [0.774, 4.681, 11.785], [2.612, 9.39, 13.621], [1.204, 1.643, 9.007], [1.552, 10.396, 14.202], [7.685, 8.531, 15.641], [4.111, 7.996, 11.016], [8.534, 5.062, 11.482], [7.882, 5.614, 7.516], [3.874, 9.891, 6.54], [2.011, 6.292, 9.005], [8.603, 7.527, 10.83], [5.941, 6.06, 10.115], [5.508, 2.968, 6.372], [3.289, 5.767, 12.067], [10.183, 0.298, 5.906], [0.75, 9.684, 6.469], [4.953, 0.424, 5.837], [7.884, 8.054, 9.463], [9.308, 1.839, 7.854], [2.349, 4.713, 11.349], [10.308, 0.119, 10.412], [3.162, 3.298, 11.473], [0.666, 5.363, 5.397], [6.073, 1.426, 6.519], [3.725, 6.947, 6.702], [9.153, 5.271, 6.671], [5.13, 4.514, 8.51], [2.228, 4.881, 9.703], [9.831, 4.004, 11.479], [10.303, 4.247, 6.212], [4.221, 5.457, 6.245], [9.916, 3.344, 9.959], [1.133, 0.069, 9.42], [7.797, 1.104, 10.7], [6.29, 4.614, 9.593], [3.804, 10.355, 8.104], [9.496, 2.861, 12.556], [2.442, 7.147, 5.766], [4.506, 8.368, 6.465], [0.769, 9.697, 8.102], [0.193, 8.203, 6.003], [5.59, 7.413, 10.864], [6.384, 8.423, 9.88], [7.91, 7.113, 8.166], [4.909, 0.551, 9.054], [1.933, 8.436, 12.473], [7.689, 4.542, 8.737], [4.275, 1.974, 9.556], [3.37, 6.848, 8.299], [3.768, 10.197, 12.784], [6.43, 7.054, 12.255], [8.791, 0.201, 9.971], [0.866, 6.532, 24.165], [0.858, 2.53, 22.597], [0.866, 5.055, 22.781], [4.364, 1.278, 24.177], [8.56, 0.935, 20.433], [8.435, 6.806, 15.552], [2.616, 5.381, 24.597], [0.877, 2.948, 20.385], [9.527, 3.689, 20.778], [3.47, 8.32, 14.547], [6.113, 3.941, 23.071], [6.116, 0.13, 24.603], [0.862, 1.275, 24.176], [7.862, 10.308, 22.782], [6.099, 8.994, 20.952], [0.719, 8.96, 18.858], [2.594, 9.084, 20.848], [6.151, 3.752, 21.007], [5.416, 0.444, 18.236], [4.529, 2.782, 20.274], [7.864, 6.531, 24.167], [4.361, 7.779, 22.589], [0.864, 10.31, 22.775], [7.794, 2.685, 20.453], [2.613, 2.572, 24.551], [7.859, 2.531, 22.591], [0.56, 1.742, 16.405], [1.078, 7.602, 17.386], [6.116, 7.821, 24.545], [7.863, 1.28, 24.175], [4.365, 10.306, 22.788], [2.614, 3.94, 23.075], [10.278, 7.052, 16.097], [1.305, 3.933, 18.688], [6.44, 2.359, 14.54], [7.56, 5.608, 16.824], [6.114, 9.193, 23.073], [9.613, 9.196, 23.061], [2.746, 5.425, 19.09], [2.001, 2.443, 17.399], [6.349, 2.155, 19.052], [4.365, 6.526, 24.172], [2.608, 7.824, 24.542], [9.606, 2.576, 24.553], [7.86, 7.781, 22.582], [0.916, 7.821, 20.489], [2.304, 9.121, 16.884], [9.615, 5.386, 24.595], [4.363, 5.055, 22.782], [5.322, 10.073, 16.334], [9.614, 7.826, 24.532], [4.403, 7.881, 20.386], [4.361, 2.527, 22.592], [2.613, 9.192, 23.067], [4.276, 0.872, 19.96], [3.479, 1.13, 17.558], [7.154, 9.932, 18.514], [2.716, 6.622, 20.679], [4.139, 8.417, 16.536], [9.615, 0.132, 24.593], [6.114, 5.38, 24.595], [9.601, 8.759, 20.928], [2.292, 5.34, 14.572], [7.898, 9.616, 20.263], [2.609, 0.129, 24.596], [0.756, 6.419, 19.08], [7.864, 5.058, 22.78], [0.866, 7.78, 22.578], [6.111, 2.572, 24.546], [9.612, 3.943, 23.076], [2.676, 3.706, 20.928], [5.031, 6.714, 15.944], [5.156, 1.796, 12.153], [4.386, 9.045, 18.637], [2.85, 6.616, 17.478], [2.666, 3.725, 15.997], [5.616, 5.268, 17.374], [0.237, 1.49, 14.388], [5.415, 4.315, 14.151], [5.77, 3.382, 14.974], [6.431, 10.271, 12.93], [8.621, 6.609, 13.547], [5.5, 3.44, 16.212], [2.097, 4.123, 14.889], [7.601, 1.901, 12.736], [8.696, 0.852, 14.204], [4.874, 6.344, 19.253], [1.418, 3.331, 14.188], [2.463, 10.228, 18.916], [4.133, 6.14, 13.976], [7.029, 10.299, 14.985], [1.244, 1.421, 19.308], [4.039, 3.869, 18.663]]}, "structure_after_r2SCAN": {"cell_angstrom": [10.5, 10.5, 30.0], "elements": "O Si O O O Si Si Si Si O O Si O O Si O O Si O O O Si O O O O O Si Si Si O O O O O Si O Si O Si O O O Si Si O O O Si Si O O Si O Si O O O O O O Si O O Si O O O O O O Si Hf O O Hf O Hf O Hf O O Hf O Hf O O O O O Hf Hf Hf O O Hf O O O Hf O Hf O Hf O O O O Hf Hf Hf Hf O Hf O O O Hf O O O O O Hf O Hf O O O O Hf O O O O Hf O O O O O Hf O O O O O O Tm Tm O C O O O C Tm O O O Tm Tm Tm O O", "tags": "000101101000011110101101111000110100010111000001100111101000011001010111222211211122221111112221221122221111221112222112212122111112211121222211111111111111111111111", "positions_angstrom": [[9.705, 2.914, 5.479], [5.353, 4.503, 6.889], [2.316, 9.972, 6.003], [5.958, 3.581, 10.772], [0.91, 6.389, 7.819], [8.031, 6.487, 12.106], [5.094, 0.192, 12.102], [0.956, 6.766, 6.22], [2.511, 8.411, 10.999], [6.154, 0.969, 8.085], [7.594, 1.298, 5.917], [10.492, 2.656, 8.629], [0.578, 3.699, 7.533], [8.51, 9.465, 9.067], [4.539, 2.738, 10.947], [1.626, 7.379, 10.136], [2.318, 9.88, 10.262], [9.18, 1.547, 6.255], [5.188, 10.375, 10.495], [6.654, 5.392, 6.51], [0.734, 4.676, 11.763], [2.528, 9.51, 13.593], [1.204, 1.643, 9.007], [1.468, 10.557, 14.106], [7.508, 8.54, 15.603], [4.105, 7.998, 11.054], [8.484, 4.999, 11.508], [7.882, 5.614, 7.516], [3.874, 9.891, 6.54], [2.011, 6.292, 9.005], [8.586, 7.459, 10.861], [5.919, 6.054, 10.118], [5.508, 2.968, 6.372], [3.214, 5.793, 12.085], [10.183, 0.298, 5.906], [0.75, 9.684, 6.469], [4.953, 0.424, 5.837], [7.886, 8.017, 9.496], [9.308, 1.839, 7.854], [2.314, 4.72, 11.354], [10.344, 0.107, 10.448], [3.141, 3.312, 11.47], [0.666, 5.363, 5.397], [6.073, 1.426, 6.519], [3.725, 6.947, 6.702], [9.153, 5.271, 6.671], [5.13, 4.514, 8.51], [2.217, 4.882, 9.702], [9.808, 3.971, 11.482], [10.303, 4.247, 6.212], [4.221, 5.457, 6.245], [9.895, 3.327, 9.958], [1.142, 0.069, 9.42], [7.816, 1.057, 10.796], [6.289, 4.615, 9.594], [3.804, 10.355, 8.104], [9.497, 2.819, 12.558], [2.442, 7.147, 5.766], [4.506, 8.368, 6.465], [0.769, 9.697, 8.102], [0.193, 8.203, 6.003], [5.578, 7.403, 10.88], [6.385, 8.406, 9.9], [7.91, 7.113, 8.166], [4.909, 0.551, 9.054], [1.891, 8.491, 12.47], [7.689, 4.542, 8.737], [4.26, 1.971, 9.552], [3.37, 6.848, 8.299], [3.712, 10.247, 12.733], [6.406, 7.033, 12.267], [8.81, 0.144, 10.084], [0.626, 6.67, 24.249], [0.618, 2.667, 22.681], [0.626, 5.193, 22.865], [4.124, 1.416, 24.262], [8.295, 1.081, 20.532], [8.257, 6.808, 15.586], [2.375, 5.519, 24.681], [0.65, 3.103, 20.456], [9.294, 3.825, 20.868], [3.351, 8.493, 14.59], [5.873, 4.079, 23.155], [5.876, 0.267, 24.688], [0.622, 1.412, 24.261], [7.622, 10.446, 22.867], [5.852, 9.141, 21.035], [0.478, 9.105, 18.923], [2.357, 9.243, 20.917], [5.906, 3.891, 21.091], [5.195, 0.574, 18.331], [4.29, 2.916, 20.354], [7.624, 6.668, 24.252], [4.12, 7.916, 22.674], [0.624, 10.448, 22.86], [7.563, 2.842, 20.544], [2.372, 2.709, 24.636], [7.619, 2.669, 22.676], [0.459, 1.892, 16.466], [0.856, 7.734, 17.469], [5.876, 7.958, 24.629], [7.623, 1.417, 24.26], [4.125, 10.444, 22.872], [2.374, 4.077, 23.16], [10.056, 7.114, 16.206], [1.067, 4.097, 18.779], [6.329, 2.559, 14.548], [7.32, 5.687, 16.878], [5.874, 9.33, 23.157], [9.373, 9.333, 23.146], [2.509, 5.584, 19.194], [1.855, 2.634, 17.492], [6.107, 2.292, 19.14], [4.124, 6.663, 24.256], [2.368, 7.961, 24.626], [9.366, 2.713, 24.638], [7.62, 7.918, 22.667], [0.683, 7.984, 20.57], [2.078, 9.243, 16.927], [9.375, 5.524, 24.679], [4.123, 5.192, 22.866], [5.161, 10.182, 16.434], [9.374, 7.964, 24.616], [4.167, 8.025, 20.473], [4.12, 2.665, 22.676], [2.372, 9.33, 23.152], [4.036, 1.008, 20.039], [3.286, 1.27, 17.61], [6.946, 10.061, 18.609], [2.482, 6.784, 20.776], [3.921, 8.556, 16.615], [9.375, 0.269, 24.677], [5.874, 5.517, 24.68], [9.378, 8.92, 21.013], [2.167, 5.572, 14.626], [7.665, 9.752, 20.366], [2.369, 0.267, 24.68], [0.535, 6.569, 19.172], [7.623, 5.196, 22.864], [0.626, 7.918, 22.663], [5.871, 2.71, 24.63], [9.372, 4.081, 23.16], [2.447, 3.862, 21.011], [4.809, 6.849, 16.028], [5.129, 1.821, 12.147], [4.153, 9.181, 18.709], [2.636, 6.769, 17.577], [2.438, 4.01, 16.132], [5.357, 5.374, 17.452], [0.126, 1.643, 14.428], [5.276, 4.504, 14.192], [5.623, 3.548, 14.993], [6.371, 10.341, 13.009], [8.549, 6.528, 13.595], [5.298, 3.565, 16.222], [1.915, 4.376, 14.994], [7.521, 1.961, 12.801], [8.573, 0.977, 14.326], [4.633, 6.469, 19.356], [1.224, 3.581, 14.305], [2.227, 10.367, 18.96], [4.02, 6.324, 14.008], [6.908, 10.384, 15.116], [1.072, 1.596, 19.377], [3.781, 3.987, 18.723]]}, "notes_on_the_results": {"known_limit": "Where our DFT code holds a lanthanide's 4f shell in the core, it uses pslibrary's PAW files with an added f projector. That projector was set by agreement with VASP, so a repeat in VASP isn't wholly independent. "}, "run_times": ["melt and quench of 2 cells with the learned potential PET-MAD, 64 runs (165 atoms): 2,733 to 6,020 s each on 4 vCPUs (AMD EPYC).", "r²SCAN relaxation in our DFT code, 126 runs (165 atoms): 150 to 1,183 s each on 16 vCPUs (AMD EPYC, Intel Xeon).", "HSE06 single point in our DFT code, 4 runs (165 atoms): 540 to 1,807 s each on 16 vCPUs (AMD EPYC, Intel Xeon)."]}